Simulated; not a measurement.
{"formula": "C11H12N2O3S", "space_group": "P-1", "property": "Bader charges", "method": {"name": "r²SCAN+rVV10, with Bader's analysis of the density", "program": "our DFT code", "known_error": "In our tests on over 100 crystals, our DFT code's and VASP's mean charges of an element differed by 0.01 e in the median, and by about 0.3 e at most, in perchlorates, where our DFT code's match a calculation with all the electrons."}, "notes": ["Sites are numbered by element in the order of the structure's list, and are given only where an element's atoms differ by 0.05 e or more.", "A Bader charge is not an oxidation state: in a salt it's usually smaller, and in an alloy it also counts how the atoms share the space.", "Our own script averages the atoms' charges, and gives any maximum of the density on a bond between two like atoms of a non-metal or metalloid to those atoms.", "The remaining notes are on the crystal's structure and ground state.", "In a crystal of molecules, the gap in r²SCAN+rVV10 was typically 35 to 45% narrower than by G₀W₀ in our tests."], "structure": {"cell": {"a": 6.931, "b": 8.055, "c": 10.58, "alpha": 87.19, "beta": 76.15, "gamma": 71.47}, "sites": [["C", "2i", 0.1203, 0.482, 0.1239], ["C", "2i", 0.1766, 0.0574, 0.8309], ["C", "2i", 0.173, 0.1141, 0.705], ["C", "2i", 0.198, 0.883, 0.8596], ["C", "2i", 0.1909, 0.9967, 0.6079], ["C", "2i", 0.2185, 0.7648, 0.7626], ["C", "2i", 0.2157, 0.8209, 0.6358], ["C", "2i", 0.2408, 0.6893, 0.5352], ["C", "2i", 0.2988, 0.3966, 0.1903], ["C", "2i", 0.3092, 0.2111, 0.2286], ["C", "2i", 0.343, 0.6398, 0.2949], ["H", "2i", -0.0305, 0.5061, 0.1932], ["H", "2i", 0.1358, 0.6057, 0.0842], ["H", "2i", 0.1301, 0.3969, 0.0443], ["H", "2i", 0.1673, 0.1474, 0.9066], ["H", "2i", 0.1583, 0.2494, 0.6812], ["H", "2i", 0.2044, 0.8389, 0.9576], ["H", "2i", 0.1851, 0.0448, 0.5112], ["H", "2i", 0.2428, 0.6276, 0.7831], ["H", "2i", 0.232, 0.4563, 0.3948], ["H", "2i", 0.3539, 0.8432, 0.3931], ["H", "2i", 0.3545, -0.011, 0.1515], ["H", "2i", 0.4458, 0.3886, 0.1197], ["O", "2i", 0.2051, 0.55, 0.5616], ["O", "2i", 0.3016, 0.1584, 0.3386], ["O", "2i", 0.3301, 0.1137, 0.126], ["N", "2i", 0.2856, 0.4968, 0.3039], ["N", "2i", 0.3112, 0.7332, 0.4081], ["S", "2i", 0.4557, 0.7114, 0.1526]], "relaxed_in": "r²SCAN+rVV10", "starting_structure": "a measured one from the Crystallography Open Database"}, "values": {"mean_charges_e": {"C": 0.37, "H": 0.18, "O": -1.23, "N": -1.3, "S": -0.04}, "charges_of_unlike_sites_e": {"C1": -0.02, "C2": -0.03, "C3": -0.03, "C4": -0.03, "C5": -0.05, "C6": -0.03, "C7": -0.03, "C8": 1.46, "C9": 0.38, "C10": 1.69, "C11": 0.81, "H1": 0.04, "H2": 0.03, "H3": 0.04, "H4": 0.07, "H5": 0.07, "H6": 0.06, "H7": 0.1, "H8": 0.08, "H9": 0.52, "H10": 0.48, "H11": 0.61, "H12": 0.1}, "mean_basin_volumes_Å3": {"C": 9.1, "H": 5.1, "O": 17.9, "N": 13.2, "S": 29.3}}, "ground_state": {"method": "r²SCAN+rVV10", "program": "our DFT code", "energy_above_hull_meV_per_atom": 168, "magnetic_order": "none"}, "notes_on_the_results": {"notes": ["The remaining notes are on the crystal's structure and ground state.", "Its volume ends 8% smaller than in the measured structure from which it began. The calculation leaves out thermal and zero-point expansion."]}, "run_times": {"this_property": ["Our DFT code, r²SCAN+rVV10 single point with Bader charges (58 atoms, 80 k-points): 50 s on 16 vCPUs (Intel Xeon)."]}}